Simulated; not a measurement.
{"formula": "Sr2AgIrO6", "space_group": "P-1", "property": "electronic permittivity and Born charges", "method": {"name": "HSE06 perturbation theory, with the ions held, on the structure from r²SCAN, in its magnetic order", "program": "dft", "known_error": "In our tests of HSE06 on 15 magnetic insulators, beside four in which it gave no value or didn't finish, the electronic permittivity was typically 6% from the measured one, and no crystal's mean error was much over 10%, except in two compounds of Eu, whose values were 20 and 51% too high, but no tested crystal had a moment on a 4d or 5d metal."}, "notes": ["The indices and the reflectance, at normal incidence, hold well below the gap and above the vibrations, and the polarisability is by Clausius and Mossotti's relation. A single permittivity is a mean over directions, and the single index and the reflectance follow from the mean electronic permittivity. The principal indices are listed lowest first, and the birefringence is their spread.", "Tensors have x along a and y in the plane of a and b, and a Born tensor is that of the atom at its site's listed position, with a row for each direction of the field. An element's sites are numbered in the structure's order.", "The structure's stability wasn't tested in HSE06.", "The values leave out spin–orbit coupling.", "The remaining notes are on the crystal's structure and ground state.", "The magnetic orders were compared without spin–orbit coupling, which is strong on Ir, and can change which is lowest.", "r²SCAN can choose the wrong magnetic order, or give one to a crystal that really has none."], "caution": "Some of these results are doubtful; see the notes after them.", "structure": {"cell": {"a": 5.815, "b": 6.119, "c": 7.799, "alpha": 86.46, "beta": 87.59, "gamma": 82.81}, "sites": [["Ag", "2i", 0.2419, 0.2532, 0.2514], ["Sr", "2i", 0.2573, 0.7398, 0.4898], ["Sr", "2i", 0.2634, 0.7755, 0.0044], ["Ir", "2i", 0.2397, 0.2516, 0.7514], ["O", "2i", 0.0615, 0.5789, 0.2557], ["O", "2i", 0.0896, 0.0024, 0.6998], ["O", "2i", 0.1742, 0.187, 0.9926], ["O", "2i", 0.3077, 0.3206, 0.5107], ["O", "2i", 0.3982, 0.4931, 0.7992], ["O", "2i", 0.4655, 0.94, 0.2383]], "relaxed_in": "r²SCAN", "starting_structure": "a calculated one from the Alexandria database"}, "values": {"electronic_permittivity": 7.93, "refractive_index": 2.82, "principal_refractive_indices": [2.322, 3.014, 3.052], "birefringence": 0.73, "reflectance_below_the_gap": 0.226, "electronic_polarisability_Å3_per_formula_unit": 22.9, "electronic_permittivity_tensor": [[6.76, -1.79, 0.35], [-1.79, 7.93, 0.39], [0.35, 0.39, 9.1]], "born_charges_e": [{"site": "Ag", "mean": 3.11, "tensor": [[2.31, -1.12, 0.11], [-0.84, 3.26, 0.35], [0.43, 0.6, 3.75]]}, {"site": "Sr1", "mean": 2.56, "tensor": [[2.65, 0.24, -0.09], [0.08, 2.62, 0.32], [-0.02, -0.01, 2.4]]}, {"site": "Sr2", "mean": 2.56, "tensor": [[2.64, 0.28, 0.26], [0.11, 2.68, -0.22], [-0.02, -0.06, 2.37]]}, {"site": "Ir", "mean": 7.87, "tensor": [[8.76, -0.14, 0.35], [-2.74, 6.3, -0.34], [-1.92, -2.09, 8.57]]}, {"site": "O1", "mean": -2.53, "tensor": [[-3.76, 1.06, -0.07], [2.11, -2.19, 0.11], [-0.12, 0.16, -1.62]]}, {"site": "O2", "mean": -2.56, "tensor": [[-2.22, -0.94, -0.3], [-1.21, -3.64, -0.71], [-0.19, -0.4, -1.82]]}, {"site": "O3", "mean": -2.83, "tensor": [[-1.66, 0.19, 0.31], [0.16, -1.62, 0.13], [1.03, 0.95, -5.21]]}, {"site": "O4", "mean": -2.79, "tensor": [[-1.71, 0.11, 0.06], [0.15, -1.56, 0.56], [1.08, 1.01, -5.1]]}, {"site": "O5", "mean": -2.42, "tensor": [[-2.64, -1.45, -0.49], [-0.7, -2.85, -0.41], [-0.16, -0.29, -1.78]]}, {"site": "O6", "mean": -2.97, "tensor": [[-4.37, 1.78, -0.13], [2.87, -2.99, 0.22], [-0.12, 0.13, -1.55]]}]}, "ground_state": {"method": "r²SCAN", "program": "dft", "energy_above_hull_meV_per_atom": 28, "magnetic_order": "antiferromagnetic", "kind_of_order_is_decided_in_this_method": false}, "notes_on_the_results": {"notes": ["Those differ slightly, which adds to the error of any difference between the runs, and can by itself fail a check.", "The field's first k-mesh was too coarse, so HSE06's response is from a finer one.", "Where the gap without exact exchange is narrow or closed, as it is here, HSE06's electronic permittivity can be far off.", "The remaining notes are on the crystal's structure and ground state.", "The crystal's relaxation began in space group R3 with 10 atoms in the primitive cell, and didn't keep that symmetry.", "The magnetic order is undecided, since the states that were compared may fill their orbitals differently.", "Against the structure on which the magnetic orders were first compared, the lowest one's relaxation strains the crystal by up to 9.5% and shifts atoms by up to 0.47 Å.", "Without a U, the gap in r²SCAN of a compound with moments on an open d shell can be several times too narrow."]}, "run_times": {"this_property": ["HSE06 single point (40 atoms, 16 k-points, spin-polarised): 2.9 min on 16 vCPUs (Intel Xeon).", "HSE06 DFPT permittivity and Born charges with their ground state (40 atoms, 16 k-points, spin-polarised): 2.3 h on 32 vCPUs (Intel Xeon).", "PBEsol+U single point, 7 runs (40 atoms, spin-polarised): from 11 s (16 k-points) to 53 s (84 k-points) on 16 vCPUs, summing to 2.5 min.", "PBEsol+U search for the lowest filling of the orbitals (40 atoms, 6 k-points, spin-polarised, light settings): 20 s on 4 vCPUs (AMD EPYC).", "PBEsol+U single point with band energies, 3 runs (40 atoms, 84 k-points, spin-polarised): from 89 s (bands at 15 k-points) to 5.4 min (bands at 140 k-points) on 16 vCPUs (Intel Xeon), summing to 9.5 min.", "HSE06 DFPT permittivity and Born charges with their ground state (40 atoms, 72 k-points, further k-points of its own for the field's response, spin-polarised): 3.0 h on 32 vCPUs (Intel Xeon).", "Together these used 173 vCPU-hours."]}}